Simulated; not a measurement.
{"formula": "K2SO4", "space_group": "Pnma", "property": "lattice thermal conductivity", "of": {"temperature_K": 600}, "method": {"name": "the phonons' Boltzmann equation with three-phonon, four-phonon and isotope scattering, and wave-like tunnelling between branches, on forces from r²SCAN", "program": "The DFT code, phono3py 4.13 and FourPhonon 1.3, with our own scripts for the force constants", "known_error": "In our tests near 300 K, some in PBEsol, crystals that were too anharmonic for this method or had imaginary modes came out at 0.3 to 4 times the measured value."}, "notes": ["An element's sites are numbered in the order in which the structure lists them.", "Wavevectors q are in the reciprocal axes of the conventional cell.", "The remaining notes are on the crystal's structure and ground state.", "The gap in r²SCAN is typically 20 to 30% too narrow, by our tests."], "caution": "Some of these results are doubtful; see the notes after them.", "values": {"conductivity_W_per_m_K": null}, "structure": {"cell": {"a": 7.459, "b": 5.74, "c": 10.038}, "sites": [["K", "4c", 0.0115, 0.25, 0.2013], ["K", "4c", 0.3295, 0.25, 0.9105], ["S", "4c", 0.2672, 0.25, 0.58], ["O", "4c", 0.2013, 0.25, 0.4399], ["O", "4c", 0.4652, 0.25, 0.5834], ["O", "8d", 0.1976, 0.0388, 0.6482]], "relaxed_in": "r²SCAN", "starting_structure": "a measured one from the Crystallography Open Database"}, "ground_state": {"method": "r²SCAN", "program": "dft", "energy_above_hull_meV_per_atom": 0, "magnetic_order": "none"}, "notes_on_the_results": {"notes": ["The conductivity isn't settled, since the calculation gives its phonons a mean width of 39.2% of their frequencies, counting none as over 100%, which is too wide for the method, whose limit is 8%. That width may be the method's error, since the crystal has stiff bonds, with phonons up to 1186 cm⁻¹, and where such bonds swing, as in a molecular ion, this method can overstate four-phonon scattering. Without four-phonon scattering, whose calculated rates are unsure once they are so high, the mean width would be 4.4%. The fitted force constants give no imaginary phonon.", "The solution itself came to 0.69 W/(m K), as a mean over directions. That and the figures below may be far off, and count as no values. In our tests, crystals that were too anharmonic mostly came out at 0.4 to 0.9 times their measured conductivities, but CuI at 4 times. The force constants were fitted to the forces in 50 randomly displaced supercells, with Born charges found by perturbation theory with r²SCAN.", "By direction, the solution came to 0.71 W/(m K) along a, 0.69 along b and 0.66 along c.", "The heat capacity is 2.39 MJ/(m³ K). In displacements as large as classical thermal motion's, the cubic forces are 22% of the harmonic ones. The strongest bonds set that figure, which says little of a loosely held atom. Over all the modes, most of which carry little heat, the phonons' widths are on average 39.2% of their frequencies, and would be 4.4% without four-phonon scattering. Four-phonon collisions make 52% of the scattering of those that carry the heat.", "Half of the heat is carried by phonons below 43 cm⁻¹, and nine tenths below 184, in a spectrum that reaches 1186 and whose widest gap runs from 620 to 978. Half is carried by free paths of over 1.3 nm, in modes that hold 0.57% of the heat capacity. Half is carried by phonons that are faster than 2.4 km/s, and half by those that live longer than 0.54 ps. These medians follow whichever modes still carry the heat, so more scattering can raise them.", "By frequency, in steps of 50 cm⁻¹ from zero, the shares of the heat are 58, 22, 6, 6, 2, 0, 0, 0 and 1%, with 4% above 450. By branch, counted from the lowest at each wavevector, the first 6 carry 22, 37, 10, 4, 3 and 1%, and the other 78 together 24%.", "These are the 8 modes with the largest shares of the heat on this mesh of 175 wavevectors, each with its number of equivalent wavevectors, its frequency, speed and lifetime, and their joint share: branch 2 at q = (0, 0, 1/5), ×2, 19 cm⁻¹, 2.8 km/s, 4.3 ps, 5.1%; branch 2 at q = (1/5, 0, 0), ×2, 25 cm⁻¹, 2.6 km/s, 3.1 ps, 5.0%; branch 1 at q = (1/5, 0, 0), ×2, 24 cm⁻¹, 2.7 km/s, 2.9 ps, 4.9%; branch 3 at q = (0, 0, 1/5), ×2, 32 cm⁻¹, 4.6 km/s, 1.3 ps, 4.3%; branch 2 at q = (1/5, 0, 1/5), ×4, 30 cm⁻¹, 2.6 km/s, 1.6 ps, 3.8%; branch 2 at q = (1/5, 1/7, 1/5), ×8, 37 cm⁻¹, 2.6 km/s, 0.81 ps, 3.3%; branch 2 at q = (0, 1/7, 0), ×2, 23 cm⁻¹, 2.8 km/s, 2.0 ps, 3.3%; branch 2 at q = (0, 1/7, 1/5), ×4, 30 cm⁻¹, 2.6 km/s, 1.2 ps, 2.9%. The modes nearest Γ also stand for the longer waves that the mesh misses, so their shares, and those of the lowest frequencies, depend on the mesh. The four-phonon rates are sampled at random, so the lifetime and share of a mode that is scattered mostly that way can be far off.", "It would be 49% higher without four-phonon scattering, the same with one isotope of each element, and the same by relaxation times. Tunnelling between modes gives 85% of it, or 0.59 W/(m K), which is left out of the shares of the heat above. Our own correction for the longest sound waves, which phono3py's mesh samples poorly, gives 3% of the conductivity. In grains of 100 nm, whose walls scatter every phonon, it is 0.69 W/(m K), or 100% as much. That includes 0.59 W/(m K) of tunnelling, which was calculated again with the walls' scattering added to the modes' widths. Of the heat in those grains, tunnelling aside, half is carried below 44 cm⁻¹ and nine tenths below 185, and the lowest three branches carry 67%. With tunnelling, the conductivity within such a grain is 0.71 W/(m K) along a, 0.69 along b and 0.66 along c. Tunnelling isn't calculated again for the mean values without four-phonon scattering and with one isotope of each element, but is held at 0.59 W/(m K).", "By the fitted force constants, the lowest optical mode at Γ is 50 cm⁻¹, moving the atoms mostly along b, with 63% of its kinetic energy on O (41% on O2 and 20% on O3), 24% on K (14% on K2 and 10% on K1) and 12% on S; and the lowest mode of the waves that double the cell, at q = (0, 0, 1/2), is 34 cm⁻¹, moving the atoms mostly along b, with 45% of its kinetic energy on O (20% on O3 and 19% on O2), 37% on K (20% on K2 and 17% on K1) and 18% on S. Under 40 cm⁻¹ the fit can be off by tens of cm⁻¹, and can hide a weak instability. A mode can be low because its atoms are heavy, so these shares needn't show which atom is held most loosely.", "At 600 K its phonons are strongly damped. Heat then also shifts their frequencies, which is left out, and can change the value by a third or more. The widths and the four-phonon share may be too high, and the conductivity too low, since the crystal has stiff bonds, with phonons up to 1186 cm⁻¹, and where such bonds swing, as in a molecular ion, this method can overstate four-phonon scattering.", "A separate calculation of its harmonic spectrum, by frozen waves, found no imaginary mode at its own wavevectors.", "The remaining notes are on the crystal's structure and ground state.", "Learned potentials relaxed some other structures of this formula and put them higher, and DFT didn't calculate them, so one may still be lower."]}, "run_times": {"this_property": ["Drawing of randomly displaced supercells: 3 s on 4 vCPUs (AMD EPYC).", "r²SCAN single point, 54 runs: from 7 s (84 atoms, 3 k-points) to 32 s (140 atoms, 6 k-points) on 16 vCPUs (AMD EPYC), summing to 16 min.", "r²SCAN DFPT permittivity and Born charges with their ground state (28 atoms, 24 k-points, further k-points of its own for the field's response): 19 s on 16 vCPUs (AMD EPYC).", "phono3py and FourPhonon, phonon Boltzmann transport with three-phonon scattering and randomly sampled four-phonon processes, after a fit of force constants to given forces (28 atoms, 175 three-phonon q-points): 5.2 min on 16 vCPUs (AMD EPYC).", "Together these used 5.6 vCPU-hours."]}}